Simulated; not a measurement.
{"formula": "La2MgAg3Sn4", "space_group": "P-4m2", "property": "orbital make-up of the electronic states", "method": {"name": "r²SCAN, with Löwdin's projections of the states", "program": "our DFT code", "known_error": "In our tests on 61 crystals, our DFT code and VASP agreed within 0.05 eV on a centre and 1 point on a share nine times in ten, but another choice of orbitals often changes a share by 10 to 60% of itself, and typically moves a centre by 0.1 eV, or by 0.3 for an early metal's d and 0.7 for a metal's p."}, "notes": ["Our DFT code projects the states on free atoms' orbitals, made orthogonal by Löwdin's method, and our own script averages over energy, so counts and shares are approximate.", "A shell's centre is the mean energy of the middle 80% of its filled states, over all its element's atoms, and its marks are the means around their 10% and 90% points. Its count includes its share of the bonds, so a formally empty shell has one too.", "Energies are from the Fermi level, and states are counted down to −12 eV, or −17 for La 5d, Sn 5s and Sn 5p. A shell may have gaps between its marks, so its centre is a mean and needn't be a level. Weight in a distant band can pull a mark far out, and the centre too.", "Densities of states are of both spins, and are converged to about 5%, except beside narrow peaks and in dips. Those at the Fermi level are averaged over about 0.1 eV, so beside a steep edge they take in its tail.", "The rest of the states lies in shells that aren't named, such as most elements' outer s, or in no orbital, as between the atoms. Most metals' empty p shells aren't projected on, so their neighbours' counts and shares take in part of that weight.", "The d shell of La is wide enough to take in part of the neighbours' states, so its weight in the filled states and at the Fermi level can be too high.", "The f shell of La is empty in the free atom, so its count is mixed in from other states, and its weight in the filled states and at the Fermi level depends much on the projection.", "These states are calculated without spin–orbit coupling, which would split Sn 5p."], "values": {"filled_shells": {"La 5d": {"electrons_per_atom": 2.1, "centre_eV": -2.17, "lower_mark_eV": -6.6, "upper_mark_eV": -0.4}, "La 4f": {"electrons_per_atom": 0.2, "centre_eV": -1.36, "lower_mark_eV": -4.7, "upper_mark_eV": -0.2}, "Ag 4d": {"electrons_per_atom": 9.8, "centre_eV": -5.38, "lower_mark_eV": -6.1, "upper_mark_eV": -4.3}, "Sn 5s": {"electrons_per_atom": 1.5, "centre_eV": -7.54, "lower_mark_eV": -9.5, "upper_mark_eV": -2.8}, "Sn 5p": {"electrons_per_atom": 3.2, "centre_eV": -2.64, "lower_mark_eV": -6.0, "upper_mark_eV": -0.7}}, "states_at_the_fermi_level_per_eV_per_atom": 0.32, "mean_states_per_eV_per_atom_in_ranges_from_the_fermi_level": {"−1.5 to 0 eV": 0.47, "−0.3 to 0 eV": 0.3, "0 to 0.3 eV": 0.3, "0 to 1.5 eV": 0.74}, "shares_at_the_fermi_level_percent": {"Sn 5p": 41, "La 5d": 36, "Ag 4d": 6, "Sn 5s": 6, "La 4f": 5, "the rest": 6}, "states_at_the_fermi_level_per_eV_per_atom_of_its_element": {"La 5d": 0.57, "La 4f": 0.087, "Ag 4d": 0.069, "Sn 5s": 0.046, "Sn 5p": 0.33}}, "structure": {"cell": {"a": 4.559, "c": 12.048}, "sites": [["La", "2g", 0, 0.5, 0.2519], ["Mg", "1a", 0, 0, 0], ["Ag", "1b", 0.5, 0.5, 0], ["Ag", "2g", 0, 0.5, 0.6378], ["Sn", "1c", 0.5, 0.5, 0.5], ["Sn", "1d", 0, 0, 0.5], ["Sn", "2g", 0, 0.5, 0.8582]], "relaxed_in": "r²SCAN", "starting_structure": "a calculated one from the Alexandria database"}, "ground_state": {"method": "r²SCAN", "program": "our DFT code", "energy_above_hull_meV_per_atom": 21, "magnetic_order": "none"}, "notes_on_the_results": {"notes": ["Within 1.5 eV of the Fermi level the density of states, per eV and atom and averaged over about 0.1 eV, is highest (5.05) at the upper end of that range. Within 1.5 eV of the Fermi level it is lowest (0.091) at +0.40 eV."]}, "run_times": {"this_property": ["Our DFT code, r²SCAN single point with density of states (10 atoms, 192 k-points, 1,350-point k-mesh for the density of states): 35 s on 16 vCPUs (AMD EPYC)."]}}